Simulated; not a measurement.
{"formula": "LaAgCd", "space_group": "P-6m2", "property": "relaxed structure and formation energy", "method": {"name": "r²SCAN", "program": "dft", "known_error": "On alloys and other crystals with few anions or none in our tests, it missed measured formation enthalpies by 0.05 eV per atom and volumes by 1.5% on average. Its competing phases and elements may have used any of our builds. Put on one zero, their energies agreed within 0.13 meV per atom in nine of ten, but about one magnetic run in fifty ended in another state."}, "notes": ["A learned potential took the relaxation's first steps, and DFT finished it. No distortion of lower symmetry was looked for, except any that an order of spins or orbitals brings, so the crystal may be unstable against one.", "The hull is built from a list of measured and predicted phases of these elements, in the same method. Most of those were relaxed by a learned potential and then loosely by DFT, which in a few left the potential's cell as it was.", "In our tests the cohesive energies of 22 transition metals missed by 0.4 eV per atom on average, and a compound carries its elements' errors in proportion.", "The states at the Fermi level are averaged over about 0.1 eV.", "The formation energy is relative to double hcp La, fcc Ag and hcp Cd."], "structure": {"cell": {"a": 4.966, "c": 3.584}, "sites": [["La", "1a", 0, 0, 0], ["Ag", "1d", "1/3", "2/3", 0.5], ["Cd", "1f", "2/3", "1/3", 0.5]], "relaxed_in": "r²SCAN", "before_relaxation": {"source": "a calculated one from the Alexandria database", "space_group": "P-6m2", "cell": {"a": 5.013, "c": 3.552}, "sites": [["La", "1a", 0, 0, 0], ["Ag", "1d", "1/3", "2/3", 0.5], ["Cd", "1f", "2/3", "1/3", 0.5]]}}, "values": {"formation_energy_eV_per_atom": -0.359, "energy_above_hull_meV_per_atom": 0, "cohesive_energy_eV_per_atom": 2.98, "band_gap_eV": 0.0, "states_at_fermi_level_per_eV_per_atom": 0.55, "unenhanced_sommerfeld_coefficient_mJ_per_K2_per_mol_of_atoms": 1.28, "density_g_per_cm3": 7.79, "volume_Å3_per_atom": 25.52, "magnetic_order": "none", "list_of_orders": [{"order": "parallel spins", "energy_meV_per_magnetic_atom": -4.7}, {"order": "no moments", "energy_meV_per_magnetic_atom": 0}], "dimensions_of_bonding": 3, "is_polar": false, "nearest_neighbours_Å": {"Ag–Cd": 2.87, "La–Ag": 3.38}, "neighbours": {"La": "6 Ag at 3.38 Å, 6 Cd at 3.38 Å and 2 La at 3.58 Å", "Ag": "3 Cd at 2.87 Å, 6 La at 3.38 Å and 2 Ag at 3.58 Å", "Cd": "3 Ag at 2.87 Å, 6 La at 3.38 Å and 2 Cd at 3.58 Å"}, "lowest_mixture_of_other_formulas": [{"formula": "LaAg2", "space_group": "Imma", "share_of_atoms": 0.5, "formation_energy_eV_per_atom": -0.3, "structure_is_from": "the Materials Project"}, {"formula": "LaCd2", "space_group": "P6/mmm", "share_of_atoms": 0.5, "formation_energy_eV_per_atom": -0.417, "structure_is_from": "the Materials Project"}], "energy_above_that_mixture_meV_per_atom": 0}, "notes_on_the_results": {"notes": ["Another structure of this formula, one built by analogy with a form of LaAuCd, in space group P-62m, is level with the crystal, and has nearly the same volume.", "This is the lowest state found from six collinear starts. The list's distances and energies, per La, are from rougher runs with fewer k-points, on the structure relaxed from parallel spins. With the two compared states relaxed and with the full k-points, the lowest of them loses its moments."]}, "run_times": {"relaxation_and_ground_state": ["The learned potential PET-MAD, first guess at the structure, which DFT may not use (3 atoms): 15 s on 4 vCPUs (AMD EPYC).", "r²SCAN single point, 9 runs: from 6 s (3 atoms, 480 k-points, light settings) to 29 s (6 atoms, 240 k-points, spin-polarised, light settings) on 4 vCPUs (Intel Xeon), summing to 2.0 min.", "r²SCAN relaxation (3 atoms, 704 k-points, 5 steps): 12 s on 4 vCPUs (Intel Xeon).", "r²SCAN relaxation, 4 runs (3 atoms, 3,724 k-points, 5 steps): from 30 s to 46 s (both of those: spin-polarised) on 16 vCPUs (Intel Xeon), summing to 2.6 min.", "r²SCAN single point with band energies (3 atoms, 704 k-points, bands at 230 k-points): 15 s on 4 vCPUs (Intel Xeon).", "Together these used 53 vCPU-minutes."]}}